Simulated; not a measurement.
{"series": "A molecule parts over two of the surface's atoms (the etchant: HF; the proton's relay: none; the earlier steps: 2 × HF on one anion; the atoms to which its halves are drawn: a cation and NH₂)", "what_changes": "the surface and its site", "about": "These values are gathered from the members' own records, and the series may have further members that aren't given here. A pair of members is compared in the methods that have both. The methods disagree on it if two put it in opposite orders, each by more than any stated margin, and it's otherwise too close to tell if one is within that margin. Signs are counted likewise. A percentage is null where the mean size is within the margin. Agreement between methods doesn't show that they're right.", "quantities": [{"quantity": "the adsorption energy, in eV", "methods_and_checks": ["Plane-wave PAW DFT on slabs in VASP 6.6.1, with no zero-point terms. A learned potential proposed the structures, r²SCAN+rVV10 converged them, and any other method is a single point on those. This sort of step hasn't been checked against measurements. Where 17 saddles from the same search were set against experiments, mostly for small molecules on silicon and metals, r²SCAN+rVV10's energy from the gas was off by 0.38 eV on average (70% of their mean size), and too low in 16. These checks, and any counts of repeated searches, are from calculations in our DFT code, another code. The quickest 26 of 28 steps that were searched afresh in both codes had the same sort of outcome, though in one a search found only a part of the path. Their r²SCAN+rVV10 barriers and other energies differed by a mean 0.018 eV (under 2%), and by at most 0.05 eV but for two reaction energies (0.13 and 0.28 eV), whose searches probably found different products. The other 2 weren't compared. RPBE has no dispersion term, so can put a state that dispersion binds, as it does a large adsorbed molecule, far too high. The methods' agreement is therefore also counted without it."], "members": [{"member": "bare AlN(10-10); Al and NH₂", "r²SCAN+rVV10": -1.41, "HSE06-D3(BJ)": -1.28, "rev-vdW-DF2": -1.24, "RPBE": -0.83}, {"member": "bare GaN(10-10); Ga and NH₂", "r²SCAN+rVV10": -1.02, "HSE06-D3(BJ)": -0.87, "rev-vdW-DF2": -0.84, "RPBE": -0.47}, {"member": "bare β-Si₃N₄(0001); Si and NH₂", "note": "Its own record lists a doubt.", "r²SCAN+rVV10": -0.76, "HSE06-D3(BJ)": -0.68, "rev-vdW-DF2": -0.69, "RPBE": -0.32}], "agreement": {"margin": 0.03, "all methods but RPBE": {"on_each_member's_sign": {"agree": 3, "disagree": 0}, "on_each_pair's_order": {"agree": 3, "disagree": 0}}, "all methods": {"on_each_member's_sign": {"agree": 3, "disagree": 0}, "on_each_pair's_order": {"agree": 3, "disagree": 0}}, "HSE06-D3(BJ) against r²SCAN+rVV10": {"on_each_member's_sign": {"agree": 3, "disagree": 0}, "on_each_pair's_order": {"agree": 3, "disagree": 0}, "mean_difference": 0.12, "mean_absolute_difference_as_percent_of_the_mean_size": 11.3, "mean_absolute_difference_in_changes_between_members_as_percent_of_their_mean_size": 10.8}, "rev-vdW-DF2 against r²SCAN+rVV10": {"on_each_member's_sign": {"agree": 3, "disagree": 0}, "on_each_pair's_order": {"agree": 3, "disagree": 0}, "mean_difference": 0.14, "mean_absolute_difference_as_percent_of_the_mean_size": 13.2, "mean_absolute_difference_in_changes_between_members_as_percent_of_their_mean_size": 16.9}, "RPBE against r²SCAN+rVV10": {"on_each_member's_sign": {"agree": 3, "disagree": 0}, "on_each_pair's_order": {"agree": 3, "disagree": 0}, "mean_difference": 0.523, "mean_absolute_difference_as_percent_of_the_mean_size": 49.2, "mean_absolute_difference_in_changes_between_members_as_percent_of_their_mean_size": 21.5}}}, {"quantity": "the reaction energy, in eV", "methods_and_checks": ["Plane-wave PAW DFT on slabs in VASP 6.6.1, with no zero-point terms. A learned potential proposed the structures, r²SCAN+rVV10 converged them, and any other method is a single point on those. This sort of step hasn't been checked against measurements. Where 17 saddles from the same search were set against experiments, mostly for small molecules on silicon and metals, r²SCAN+rVV10's energy from the gas was off by 0.38 eV on average (70% of their mean size), and too low in 16. These checks, and any counts of repeated searches, are from calculations in our DFT code, another code. The quickest 26 of 28 steps that were searched afresh in both codes had the same sort of outcome, though in one a search found only a part of the path. Their r²SCAN+rVV10 barriers and other energies differed by a mean 0.018 eV (under 2%), and by at most 0.05 eV but for two reaction energies (0.13 and 0.28 eV), whose searches probably found different products. The other 2 weren't compared. RPBE has no dispersion term, so can put a state that dispersion binds, as it does a large adsorbed molecule, far too high. The methods' agreement is therefore also counted without it."], "members": [{"member": "bare AlN(10-10); Al and NH₂", "r²SCAN+rVV10": -0.7, "HSE06-D3(BJ)": -0.49, "rev-vdW-DF2": -0.67, "RPBE": -0.95}, {"member": "bare GaN(10-10); Ga and NH₂", "note": "It's to the lowest product found. The path's own is +1.86 eV in r²SCAN+rVV10.", "r²SCAN+rVV10": -0.01, "HSE06-D3(BJ)": 0.15, "rev-vdW-DF2": 0.01, "RPBE": -0.35}, {"member": "bare β-Si₃N₄(0001); Si and NH₂", "note": "Other bonds changed too, so its value isn't this step's."}], "agreement": {"margin": 0.03, "all methods but RPBE": {"on_each_member's_sign": {"agree": 1, "disagree": 0, "too_close_to_tell": 1}, "on_each_pair's_order": {"agree": 1, "disagree": 0}}, "all methods": {"on_each_member's_sign": {"agree": 1, "disagree": 1}, "on_each_pair's_order": {"agree": 1, "disagree": 0}}, "HSE06-D3(BJ) against r²SCAN+rVV10": {"on_each_member's_sign": {"agree": 1, "disagree": 0, "too_close_to_tell": 1}, "on_each_pair's_order": {"agree": 1, "disagree": 0}, "mean_difference": 0.185, "mean_absolute_difference_as_percent_of_the_mean_size": 52.1, "mean_absolute_difference_in_changes_between_members_as_percent_of_their_mean_size": 7.2}, "rev-vdW-DF2 against r²SCAN+rVV10": {"on_each_member's_sign": {"agree": 1, "disagree": 0, "too_close_to_tell": 1}, "on_each_pair's_order": {"agree": 1, "disagree": 0}, "mean_difference": 0.025, "mean_absolute_difference_as_percent_of_the_mean_size": 7.0, "mean_absolute_difference_in_changes_between_members_as_percent_of_their_mean_size": 1.4}, "RPBE against r²SCAN+rVV10": {"on_each_member's_sign": {"agree": 1, "disagree": 0, "too_close_to_tell": 1}, "on_each_pair's_order": {"agree": 1, "disagree": 0}, "mean_difference": -0.295, "mean_absolute_difference_as_percent_of_the_mean_size": 83.1, "mean_absolute_difference_in_changes_between_members_as_percent_of_their_mean_size": 13.0}}}]}